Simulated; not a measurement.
{"formula": "ScZrTi2Sb2", "space_group": "I4mm", "property": "phonon-limited electrical resistivity", "method": {"name": "An attempt at harmonic phonons and their coupling to the electrons by linear response in r²SCAN, without spin–orbit coupling, and then at the Boltzmann equation, whose result our own script scales to the converged plasma energy", "program": "dft", "known_error": "In our tests it gave 0.35 to 1.6 times the measured resistivities of 37 compounds, and typically 0.85 times."}, "notes": ["Zr and Ti are ordered here on sites with like surroundings, over which a real sample may mix them at random. The resistivity is the ordered model's. Scattering by disorder is left out, and can far outweigh the phonons', so the disordered alloy's may be many times higher.", "Spin fluctuations are left out, and if they are strong here they would add to the resistivity.", "The remaining notes are on the crystal's structure and ground state.", "r²SCAN can give a metal moments that are too large, or that the real one lacks, and can choose the wrong order."], "caution": "Some of these results are doubtful; see the notes after them.", "values": {"resistivity_300K_microohm_cm": null}, "structure": {"cell": {"a": 4.028, "c": 15.435}, "sites": [["Sc", "2a", 0, 0, 0], ["Zr", "2a", 0, 0, 0.351], ["Ti", "4b", 0, 0.5, 0.1767], ["Sb", "2a", 0, 0, 0.543], ["Sb", "2a", 0, 0, 0.8096]], "relaxed_in": "r²SCAN", "starting_structure": "a calculated one from the Open Quantum Materials Database"}, "ground_state": {"method": "r²SCAN", "program": "dft", "energy_above_hull_meV_per_atom": 0, "magnetic_order": "antiferromagnetic"}, "notes_on_the_results": {"notes": ["No value is given. The ground state has moments, which a run in PBEsol didn't keep, and this calculation is of the crystal without them.", "The run's numbers follow all the same. They may be far off.", "The DFT code relaxed the crystal again in r²SCAN, where its volume is 0.7% smaller. Linear response gave its harmonic phonons and their coupling to the electrons, on a mesh that stands for a supercell 12 Å wide. The electrons' smearing of 0.4 eV, with which the phonons were calculated, can hide a weak charge-density wave. For the sums over the Fermi surface, the phonons and their coupling were interpolated onto a much denser mesh.", "By the Boltzmann equation, phonons give a perfect crystal 42.0 μΩ cm at 300 K, as the inverse of its mean conductivity. It is 33.7 in the plane of a and b, and 83.2 along c.", "Carriers, in r²SCAN: a plasma energy of 3.17 eV, 0.75 states per eV per atom at the Fermi level, and a root mean square speed of 0.33 × 10⁶ m/s. The plasma energy is a root mean square over directions. It is 3.55 in the plane of a and b, and 2.21 along c.", "Scattering: λ = 0.35, and λ_tr = 0.37 with each collision counted by how much it turns the current. Half of λ_tr comes from phonons under 17.8 meV. The lifetime, by Drude's formula, is 11.6 fs.", "In μΩ cm, the resistivity is 1207 λ_tr over the square of the plasma energy in eV, times 0.95 for how fully 300 K excites the phonons, and times 0.99 for the rest: the current favours the states that scatter least, and the bands change within kT of the Fermi level. With only the temperature and the phonons' excitation changed, as in Ziman's formula, it rises by 0.368% per K at 300 K, and falls to 6.21 μΩ cm at 77 K, where that formula errs high. Half of the resistivity at 77 K comes from phonons under 12.4 meV.", "The mean free path, weighted by the current, is 4.16 nm. A square wire 8 nm wide along a, the best of three directions at right angles, would have 50.1 μΩ cm, if its walls scatter every electron diffusely. Wires in other directions may differ: in our two tests on cubic metals, they gave up to 7% more in NiAl, and about twice as much in ReO₃.", "By Drude's formula, the resistivity is scaled from the plasma energy on the Fermi surface's mesh to the converged one. The mean free path isn't scaled, and its change with the mesh isn't given. With an eighth of the points on the mesh for the Fermi surface, the resistivity comes out within 1%, and the wire's differs by under 1%. The full mesh's density of states is within 3% of the converged one. The phonons' own mesh wasn't refined. The phonons were calculated directly at none of the wavevectors that would double the primitive cell, so an instability there could be missed.", "The remaining notes are on the crystal's structure and ground state.", "In its magnetic order, a distortion shifts atoms by up to 0.02 Å, which is averaged out in the structure that is given."]}, "run_times": {"this_property": ["r²SCAN single point, 2 runs (6 atoms): 8 s (64 k-points) and 26 s (800 k-points) on 4 vCPUs (Intel Xeon).", "r²SCAN relaxation (6 atoms, 400 k-points, 6 steps): 30 s on 4 vCPUs (Intel Xeon).", "r²SCAN DFPT electron–phonon coupling with its ground state, Boltzmann resistivity and Eliashberg equations (6 atoms, 243 k-points, 9-point q-mesh, 9,000-point fine k- and q-mesh): 32 min on 16 vCPUs (Intel Xeon).", "Together these used 8.7 vCPU-hours."]}}